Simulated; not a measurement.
{"formula": "Rb2Pd2NpTe4", "space_group": "C2/m", "property": "Mössbauer parameters", "of": {"nucleus": "237Np"}, "method": {"name": "r²SCAN+rVV10", "program": "dft", "known_error": "In our tests its isomer shifts missed 6 measured ones by 6 mm/s on average, of a range of 92."}, "notes": ["The parameters are for atoms at rest. They are calculated with harder PAW data than usual. Velocities are for the γ ray of 59.54 keV. The coupling is eQVzz, for the ground level's tabulated quadrupole moment Q of +3886 mb (Stone, IAEA, INDC(NDS)-0833, 2021).", "The isomer shift is against NpAl₂, from the density at the nucleus by a straight line that is fitted to the measured shifts of 6 sites. So few sites, of which only one is in a metal, make the known error itself unsure. The one of Np(VI) was missed by 16 mm/s when it was left out of the fit. We haven't compared this nucleus's calculated couplings with measured ones.", "Spin–orbit coupling is left out, which can move the gradients at and beside Np and Te. In our tests it moved some heavy elements' by next to nothing, and Bi's in Bi₂Se₃ by over half.", "The gradients are those of the magnetic state, whose order, uneven filling of the orbitals or slight distortion can give a site a gradient or an asymmetry that the structure's symmetry forbids.", "The remaining notes are on the crystal's structure and ground state.", "A partly filled 5f shell has several states in r²SCAN, and a calculation can end in one that is up to 0.1 eV per atom above the lowest, with another gap and another ranking of the magnetic orders. In our tests, r²SCAN's volumes for metals with moments on uranium, plutonium or americium ran from 6% too small to 15% too large.", "The ground state's moments on neptunium are the spins alone, without the orbital moments that spin–orbit coupling brings. The real moments on neptunium, and their order, may be quite different, and in many such metals they vanish.", "DFT can miss strong correlation in the 5f bands of neptunium, so the real states at the Fermi level may be quite different.", "r²SCAN+rVV10 can give a metal moments that are too large, or that the real one lacks, and can choose the wrong order."], "values": {"sites": {"Np": {"isomer_shift_mm_per_s": 13, "quadrupole_coupling_mm_per_s": null}}}, "structure": {"cell": {"a": 15.813, "b": 4.349, "c": 8.655, "beta": 108.26}, "sites": [["Rb", "4i", 0.1336, 0, 0.5626], ["Pd", "4i", 0.3172, 0, 0.0089], ["Np", "2a", 0, 0, 0], ["Te", "4i", 0.2006, 0, 0.177], ["Te", "4i", 0.4841, 0, 0.2413]], "relaxed_in": "r²SCAN+rVV10", "starting_structure": "a calculated one from the Alexandria database"}, "ground_state": {"method": "r²SCAN+rVV10", "program": "dft", "energy_above_hull_meV_per_atom": 79, "magnetic_order": "antiferromagnetic"}, "notes_on_the_results": {"notes": ["At Np the calculation gives a quadrupole coupling eQVzz of +17.97 mm/s, from Vzz = +9.18 at 37° to its shortest bond (to Te) and η = 0.16, with Vzz in 10²¹ V/m².", "No quadrupole coupling is given as a value, since the f shell may be partly filled, and this calculation can't be relied on for which of its orbitals are filled.", "No hyperfine field is given, since at Np it usually comes mostly from the 5f electrons' orbital moment, which needs spin–orbit coupling."]}, "run_times": {"this_property": ["r²SCAN+rVV10 single point with electric field gradients, 2 runs (18 atoms, spin-polarised, 800 eV cutoff): 7.0 min (225 k-points) and 19 min (384 k-points) on 32 vCPUs (Intel Xeon).", "r²SCAN+rVV10 single point with electric field gradients, with its SCF unconverged (18 atoms, 225 k-points, spin-polarised, 800 eV cutoff): 81 min on 16 vCPUs (Intel Xeon).", "Together these used 35 vCPU-hours."]}}